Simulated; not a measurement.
{"formula": "Sr2Au3Al5", "space_group": "Ibam", "property": "electric field gradients and quadrupole couplings", "method": {"name": "r²SCAN", "program": "dft", "known_error": "In our tests on 74 crystals, 83 quadrupole couplings of various elements lay typically 10% from the measured ones, and within 25% four times in five, though small ones can be far off."}, "notes": ["Spin–orbit coupling is left out, which can move the gradients at and beside Au. In our tests it moved some heavy elements' by next to nothing, and Bi's in Bi₂Se₃ by over half."], "caution": "Some of these results are doubtful; see the notes after them.", "values": {"sites": null}, "structure": {"cell": {"a": 10.969, "b": 12.367, "c": 6.259}, "sites": [["Sr", "8j", 0.2452, 0.3711, 0], ["Au", "4a", 0, 0, 0.25], ["Au", "8j", 0.1278, 0.6256, 0], ["Al", "4b", 0.5, 0, 0.25], ["Al", "8g", 0, 0.2482, 0.25], ["Al", "8j", 0.1368, 0.1159, 0]], "relaxed_in": "r²SCAN", "starting_structure": "a calculated one from the Alexandria database"}, "ground_state": {"method": "r²SCAN", "program": "dft", "energy_above_hull_meV_per_atom": 4, "magnetic_order": "none"}, "notes_on_the_results": {"notes": ["The gradients are for atoms at rest. Vzz is the tensor's principal value of largest size, in 10²¹ V/m², and η its asymmetry. C_Q is the size of eQVzz/h, for ¹⁹⁷Au, which has spin 3/2 and Q = +547 mb (Stone, IAEA, INDC(NDS)-0833, 2021). A site's number counts its element's sites in the structure's order. None is given as a value, since a gradient at Au didn't settle.", "The gradient at Au1 didn't settle, since its Vzz of about −5.27 changes by 1.55 on a coarser mesh of k-points.", "At Au2, Vzz = −5.87 at 36° to its shortest bond (to Al) and η = 0.46, so ¹⁹⁷Au has C_Q = 77.6 MHz and its NQR line at 40.1 MHz. A coarser mesh of k-points changes it by 5%.", "By Löwdin's projections, Au2's d orbitals hold 9.55 electrons, and dxy + dx²−y² − (dxz + dyz)/2 − dz² is 0.00, with z along the axis of Vzz. These counts move charge from anions to cations, so they compare only between sites with like neighbours, and to about 0.03 electron. A positive imbalance makes Vzz more positive, but uneven p orbitals, which aren't counted, often outweigh it.", "Vzz at other sites: Sr +3.24, Al1 −0.33, Al2 −1.23, Al3 −0.41.", "At another element's site that isn't called unsure, a coarser mesh of k-points may change the gradient by up to a quarter, or by 0.04 × 10²¹ V/m² where it is small."]}, "run_times": {"this_property": ["r²SCAN single point with electric field gradients, 2 runs (20 atoms, 800 eV cutoff): 66 s (256 k-points) and 2.4 min (500 k-points) on 16 vCPUs (Intel Xeon).", "r²SCAN single point (20 atoms, 256 k-points): 20 s on 16 vCPUs (AMD EPYC).", "Together these used 61 vCPU-minutes."]}}